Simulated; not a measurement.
{"formula": "Ti4Nb2Mo", "space_group": "P-1", "property": "relaxed structure and formation energy", "method": {"name": "r²SCAN", "program": "dft", "known_error": "On alloys and other crystals with few anions or none in our tests, it missed measured formation enthalpies by 0.05 eV per atom and volumes by 1.5% on average. Its competing phases and elements may have used any of our builds. Put on one zero, their energies agreed within 0.13 meV per atom in nine of ten, but about one magnetic run in fifty ended in another state."}, "notes": ["A learned potential took the relaxation's first steps, and DFT finished it. No distortion of lower symmetry was looked for, except any that an order of spins or orbitals brings, so the crystal may be unstable against one.", "The hull is built from a list of measured and predicted phases of these elements, in the same method. Most of those were relaxed by a learned potential and then loosely by DFT, which in a few left the potential's cell as it was.", "In our tests the cohesive energies of 22 transition metals missed by 0.4 eV per atom on average, and a compound carries its elements' errors in proportion.", "The states at the Fermi level are averaged over about 0.1 eV.", "A label such as Ti1 counts that element's sites, in the structure's order.", "The formation energy is relative to ω-Ti (lower in r²SCAN than its usual form), bcc Nb and bcc Mo.", "Our list of phases has no other structure of this formula, so none was compared."], "values": {"formation_energy_eV_per_atom": 0.001, "energy_above_hull_meV_per_atom": 44, "cohesive_energy_eV_per_atom": 5.32, "band_gap_eV": 0.0, "states_at_fermi_level_per_eV_per_atom": 1.17, "unenhanced_sommerfeld_coefficient_mJ_per_K2_per_mol_of_atoms": 2.77, "density_g_per_cm3": 6.57, "volume_Å3_per_atom": 17.09, "magnetic_order": "none", "dimensions_of_bonding": 3, "is_polar": false, "nearest_neighbours_Å": {"Ti–Mo": 2.62, "Nb–Nb": 2.72}, "neighbours": {"Ti1": "2 Mo at 2.62 and 3.25 Å, 7 Ti at 2.78 to 3.15 Å and 4 Nb at 2.86 to 3.35 Å", "Ti2": "2 Mo at 2.71 and 3.28 Å, 4 Nb (3 at 2.80 to 3.06 and 1 at 3.47 Å) and 8 Ti at 2.84 to 3.37 Å", "Nb": "4 Nb (1 at 2.72, 2 at 2.86 and 1 at 3.38 Å), 2 Mo at 2.75 and 3.28 Å and 8 Ti at 2.80 to 3.47 Å", "Mo": "8 Ti (4 at 2.62 to 2.71 and 4 at 3.25 to 3.28 Å), 4 Nb (2 at 2.75 and 2 at 3.28 Å) and 2 Mo at 2.86 Å"}, "lowest_mixture_of_other_formulas": [{"formula": "Ti", "share_of_atoms": 0.571}, {"formula": "Nb2Mo", "space_group": "I4/mmm", "share_of_atoms": 0.429, "formation_energy_eV_per_atom": -0.1, "structure_is_from": "Alexandria"}], "energy_above_that_mixture_meV_per_atom": 44}, "structure": {"cell": {"a": 2.859, "b": 6.949, "c": 6.999, "alpha": 116.02, "beta": 98.26, "gamma": 99.39}, "sites": [["Ti", "2i", 0.2108, 0.7243, 0.1397], ["Ti", "2i", 0.445, 0.5826, 0.7258], ["Nb", "2i", 0.0977, 0.8595, 0.5782], ["Mo", "1a", 0, 0, 0]], "relaxed_in": "r²SCAN", "before_relaxation": {"source": "a calculated one from the Alexandria database", "space_group": "P-1", "cell": {"a": 2.868, "b": 6.96, "c": 7.015, "alpha": 116.08, "beta": 98.48, "gamma": 99.25}, "sites": [["Ti", "2i", 0.2197, 0.7251, 0.1402], ["Ti", "2i", 0.4489, 0.5826, 0.7266], ["Nb", "2i", 0.0996, 0.8568, 0.5758], ["Mo", "1a", 0, 0, 0]]}}, "notes_on_the_results": {"notes": ["No lower state came from starting with parallel or opposed spins."]}, "run_times": {"relaxation_and_ground_state": ["The learned potential PET-MAD, first guess at the structure, which DFT may not use (7 atoms): 26 s on 4 vCPUs (Intel Xeon).", "r²SCAN single point (7 atoms, 90 k-points, spin-polarised): 17 s on 4 vCPUs (AMD EPYC).", "r²SCAN single point, 20 runs: from 7 s (7 atoms, 420 k-points, light settings) to 31 s (14 atoms, 216 k-points, spin-polarised, light settings) on 16 vCPUs (AMD EPYC), summing to 5.5 min.", "r²SCAN relaxation (7 atoms, 350 k-points, 7 steps): 18 s on 16 vCPUs (AMD EPYC).", "r²SCAN single point with band energies (7 atoms, 420 k-points, bands at 985 k-points): 18 s on 16 vCPUs (AMD EPYC).", "Together these used 1.7 vCPU-hours."]}}